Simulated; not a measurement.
{"formula": "BaPd2S3", "space_group": "P4_12_12", "property": "refractive index and optical absorption", "method": {"name": "r²SCAN by independent particles, moved to HSE06's gap, without excitons, local fields, phonons or spin–orbit coupling", "program": "dft", "known_error": "In our tests on 54 crystals with direct gaps over 1.2 eV, it missed the refractive index measured below the gap by 3% on average, while Abbe numbers were about a quarter too high, and absorption near the edge was often only half the measured."}, "notes": ["The onsets share the error of HSE06's gap. In our tests on nine compounds of Pd, Pt or Ir without moments, none an oxide, fluoride or chloride, HSE06 missed the measured gap by 0.3 eV on average, either way.", "Coordinates of k are in the reciprocal axes of the conventional cell."], "values": {"refractive_index_at_long_wavelengths": 2.73, "electronic_permittivity": 7.48, "refractive_index_at_589_nm": 3.16, "refractive_index_at_589_nm_by_polarisation": {"across c": 2.89, "along c": 3.64}, "birefringence_at_long_wavelengths": 0.398, "birefringence_at_589_nm": 0.745, "abbe_number": null, "onset_of_direct_absorption_at_1_per_μm_eV": 2.26, "onset_above_band_gap_eV": 0.47, "onset_of_direct_absorption_at_10_per_μm_eV": 2.57, "direct_absorption_at_589_nm_per_μm": 0, "efficiency_of_an_ideal_solar_cell_0.5_μm_thick_by_direct_absorption_percent": 13.0}, "structure": {"cell": {"a": 6.755, "c": 12.565}, "sites": [["Ba", "4a", 0.1934, 0.1934, 0], ["Pd", "8b", 0.0018, 0.2507, 0.3747], ["S", "4a", 0.749, 0.749, 0], ["S", "8b", 0.1832, 0.2522, 0.7499]], "relaxed_in": "r²SCAN", "starting_structure": "a guess, made by putting other elements into a known structure and scaling its cell"}, "ground_state": {"method": "r²SCAN", "program": "dft", "energy_above_hull_meV_per_atom": 18, "magnetic_order": "none"}, "notes_on_the_results": {"notes": ["Every transition is moved up by 0.94 eV, which makes the least direct gap 2.12 eV, as in HSE06. The band gap in HSE06 is 1.79 eV, and without phonons nothing is absorbed between the two.", "The transition across r²SCAN's least direct gap, at a point near k = (0.2, 0.04, 0), is forbidden or nearly so: its Kane energy 2|p|²/m is under 0.01 eV. The first transition at that point whose mean Kane energy is 1 eV or more lies 1.06 eV higher.", "Some polarisation reaches 1 per μm at 2.22 eV, and at 2.50 eV all of them do, a spread of 0.27 eV. By axis, it is first reached at 2.50 eV across c and 2.22 eV along c.", "Up to 9 eV, the mean ε₂, smoothed by 0.1 eV, has peaks of 9.5 at 3.9 eV and 6.7 at 6.2 eV.", "The mean index rises by 0.8539 from 656 to 486 nm, for an Abbe number of 2.5, which doesn't count, since the crystal absorbs at or near those wavelengths.", "Sunlight (AM1.5G) offers 20.0 mA/cm² above the band gap of 1.79 eV, of which a film 500 nm thick on a mirror, with no reflection at its front, absorbs 9.6 by direct transitions. With only the radiative loss of a perfect absorber with that gap, a film's efficiency would be 13.0%. With so indirect a gap a real film also absorbs with a phonon's help, as silicon does, and could be far more efficient.", "The remaining notes are on the crystal's structure and ground state.", "At its size, the gap in r²SCAN is typically 20 to 40% too narrow, by our tests, and can be under half the real one."]}, "run_times": {"this_property": ["HSE06 single point with band energies (24 atoms, 32 k-points, bands at 3 k-points): 67 s on 32 vCPUs (Intel Xeon).", "r²SCAN single point with independent-particle optics (24 atoms, 64 k-points, 294 bands, k·p interpolation between the k-points): 2.9 min on 4 vCPUs (AMD EPYC).", "r²SCAN single point with independent-particle optics (24 atoms, 64 k-points, 1 k-point for the optics, 96 empty bands): 64 s on 4 vCPUs (AMD EPYC).", "Together these used 51 vCPU-minutes."]}}